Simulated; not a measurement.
{"formula": "Hf2TaNi", "space_group": "P4/mmm", "property": "relaxed structure and formation energy", "method": {"name": "r²SCAN", "program": "dft", "known_error": "On alloys and other crystals with few anions or none in our tests, it missed measured formation enthalpies by 0.05 eV per atom and volumes by 1.5% on average. Its competing phases and elements may have used any of our builds. Put on one zero, their energies agreed within 0.13 meV per atom in nine of ten, but about one magnetic run in fifty ended in another state."}, "notes": ["A learned potential took the relaxation's first steps, and DFT finished it. No distortion of lower symmetry was looked for, except any that an order of spins or orbitals brings, so the crystal may be unstable against one.", "The values with spin–orbit coupling rest on a further run, with no atom moved. All the others leave it out.", "The hull is built from a list of measured and predicted phases of these elements, in the same method. Most of those were relaxed by a learned potential and then loosely by DFT, which in a few left the potential's cell as it was.", "In our tests the cohesive energies of 22 transition metals missed by 0.4 eV per atom on average, and a compound carries its elements' errors in proportion.", "The states at the Fermi level are averaged over about 0.1 eV.", "The formation energy is relative to hcp Hf, bcc Ta and ferromagnetic fcc Ni.", "Our list of phases has no other structure of this formula, so none was compared."], "values": {"formation_energy_eV_per_atom": -0.159, "energy_above_hull_meV_per_atom": 94, "cohesive_energy_eV_per_atom": 6.49, "band_gap_eV": 0.0, "states_at_fermi_level_per_eV_per_atom": 0.67, "unenhanced_sommerfeld_coefficient_mJ_per_K2_per_mol_of_atoms": 1.58, "density_g_per_cm3": 13.83, "volume_Å3_per_atom": 17.92, "magnetic_order": "none", "formation_energy_with_spin_orbit_eV_per_atom": -0.167, "band_gap_with_spin_orbit_eV": 0.0, "states_at_fermi_level_with_spin_orbit_per_eV_per_atom": 0.65, "dimensions_of_bonding": 3, "is_polar": false, "nearest_neighbours_Å": {"Hf–Ni": 2.74, "Hf–Ta": 3.03}, "neighbours": {"Hf": "4 Ni at 2.74 Å, 4 Ta at 3.03 Å and 5 Hf (4 at 3.08 and 1 at 3.33 Å)", "Ta": "8 Hf at 3.03 Å and 4 Ta at 3.08 Å [cuboctahedron]", "Ni": "8 Hf at 2.74 Å and 4 Ni at 3.08 Å"}, "shortest_distances_of_other_pairs_Å": {"Ta–Ni": 3.77}, "lowest_mixture_of_other_formulas": [{"formula": "HfNi", "space_group": "Cmcm", "share_of_atoms": 0.5, "formation_energy_eV_per_atom": -0.5, "structure_is_from": "the Materials Project"}, {"formula": "Ta", "space_group": "P-42_1m", "share_of_atoms": 0.25, "formation_energy_eV_per_atom": -0.01, "lies_below_the_elements_reference": true, "structure_is_from": "the Materials Project"}, {"formula": "Hf", "share_of_atoms": 0.25}], "energy_above_that_mixture_meV_per_atom": 94}, "structure": {"cell": {"a": 3.081, "c": 7.547}, "sites": [["Hf", "2g", 0, 0, 0.2792], ["Ta", "1c", 0.5, 0.5, 0], ["Ni", "1d", 0.5, 0.5, 0.5]], "relaxed_in": "r²SCAN", "before_relaxation": {"source": "a calculated one from the Alexandria database", "space_group": "P4/mmm", "cell": {"a": 3.144, "c": 7.346}, "sites": [["Hf", "2g", 0, 0, 0.2742], ["Ta", "1c", 0.5, 0.5, 0], ["Ni", "1d", 0.5, 0.5, 0.5]]}}, "notes_on_the_results": {"notes": ["No lower state came from starting with parallel or opposed spins."]}, "run_times": {"relaxation_and_ground_state": ["The learned potential PET-OMat, first guess at the structure, which DFT may not use (4 atoms): 11 s on 4 vCPUs (AMD EPYC).", "r²SCAN single point, 11 runs: from 6 s (4 atoms, 486 k-points, light settings) to 33 s (8 atoms, 256 k-points, spin-polarised, light settings) on 4 vCPUs, summing to 2.9 min.", "r²SCAN relaxation (4 atoms, 576 k-points, 6 steps): 33 s on 4 vCPUs (Intel Xeon).", "r²SCAN relaxation (4 atoms, 2,904 k-points, 5 steps): 18 s on 16 vCPUs (AMD EPYC).", "r²SCAN single point with band energies (4 atoms, 600 k-points, bands at 270 k-points): 21 s on 4 vCPUs (Intel Xeon).", "r²SCAN single point with density of states (4 atoms, 2,000 k-points): 40 s on 4 vCPUs (Intel Xeon).", "r²SCAN+SOC single point with density of states (4 atoms, 2,000 k-points): 18 s on 16 vCPUs (AMD EPYC).", "Together these used 28 vCPU-minutes."]}}